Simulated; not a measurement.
{"formula": "CuAlS2", "space_group": "I-42d", "property": "relaxed structure and ground state", "method": {"name": "r²SCAN", "program": "VASP 6.6.1", "in_general": "The crystal is relaxed with density functional theory in VASP, a plane-wave PAW code, using r²SCAN, a meta-GGA functional, with spin. DFT starts from a learned potential's guess (PET-MAD or PET-OMat) where that lies near the starting structure, and from the starting structure too where the guess goes far. A few collinear magnetic orders are tried wherever a moment survives, and the relaxation keeps the starting symmetry unless such an order lowers it. All this is at 0 K, for perfectly ordered crystals, without zero-point energy, spin–orbit coupling, a Hubbard U or long-range dispersion forces. VASP gives the energies, forces and stresses, and our own optimiser moves the atoms and the cell, with the stress corrected for the finite cutoff."}, "structure": {"cell": {"a": 5.291, "c": 10.473}, "sites": [["Cu", "4a", 0, 0, 0], ["Al", "4b", 0, 0, 0.5], ["S", "8d", 0.2572, 0.25, 0.125]], "relaxed_in": "r²SCAN", "starting_structure": "a measured one from the Crystallography Open Database", "before_relaxation": {"space_group": "I-42d", "cell": {"a": 5.334, "c": 10.444}, "sites": [["Cu", "4a", 0, 0, 0], ["Al", "4b", 0, 0, 0.5], ["S", "8d", 0.268, 0.25, 0.125]]}}, "values": {"volume_Å3_per_atom": 18.32, "density_g_per_cm3": 3.5, "formation_energy_eV_per_atom": -0.979, "cohesive_energy_eV_per_atom": 4.32, "band_gap_eV": 2.29, "least_direct_gap_eV": 2.29, "magnetic_order": "none"}, "measured": ["Measured at an unlisted temperature: a = 5.334 Å and c = 10.444 Å (Brandt et al., Solid State Communications, 1973; COD 9009930). The relaxed volume is 1.3% smaller. In the measured cell, the relaxed fractional coordinates put every atom within 0.06 Å of its measured place."], "notes_on_the_results": {"notes": ["Relaxed CuAlS₂: space group I-42d, 8 atoms in the primitive cell, 18.32 Å³ per atom, 3.50 g/cm³", "Neighbours: Cu has 4 S at 2.31 Å [CuS₄ tetrahedron]. Al has 4 S at 2.26 Å [AlS₄ tetrahedron]. S has 2 Al at 2.26 Å and 2 Cu at 2.31 Å. The shortest Cu–Cu distance is 3.72 Å, Cu–Al 3.72 Å and Al–Al 3.72 Å.", "Formation energy: −0.979 eV per atom, from fcc Cu (space group Fm-3m), fcc Al (space group Fm-3m) and orthorhombic S₈ (space group Fddd).", "Magnetism: no moments survive from a start with parallel spins.", "Band gap (r²SCAN): 2.29 eV, direct, at Γ."]}, "run_times": {"this_calculation": ["VASP, r²SCAN single point, 2 runs (8 atoms): 37 s (32 k-points, spin-polarised, light settings) and 55 s (147 k-points) on 4 vCPUs (AMD EPYC).", "The learned potential PET-OMat, finite-difference Hessian to precondition DFT's relaxation (8 atoms): 9 s on 4 vCPUs (AMD EPYC).", "VASP, r²SCAN relaxation (8 atoms, 32 k-points, 2 steps): 67 s on 4 vCPUs (AMD EPYC).", "VASP, r²SCAN single point with band energies (8 atoms, 75 k-points, bands at 72 k-points): 1.8 min on 4 vCPUs (AMD EPYC).", "Together these used 18 vCPU-minutes."]}}